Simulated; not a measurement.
{"formula": "RbLuMnS3", "space_group": "Cmcm", "property": "effective masses", "method": {"name": "r²SCAN+rVV10 without spin–orbit coupling or phonons, as the bare bands' conductivity masses, averaged over each edge's carriers at 300 K", "program": "The DFT code and BoltzTraP2 26.3.1", "known_error": "We have no test on magnets or on bands as narrow as its holes', whose masses depend strongly on the functional, and whose real carriers often hop as small polarons."}, "notes": ["A carrier's mass is the harmonic mean over directions.", "The distance to the next band is the least at one k-point, among the states within 0.1 eV of the edge.", "The masses are averaged over magnetic domains.", "The moments are held in their order, which a real crystal may have lost at 300 K. Another order, even of nearly the same energy, can halve or double a heavy mass.", "The remaining notes are on the crystal's structure and ground state.", "Without a U, the gap in r²SCAN+rVV10 of a compound with moments on an open d shell can be several times too narrow.", "r²SCAN+rVV10 can choose the wrong magnetic order, or give one to a crystal that really has none."], "structure": {"cell": {"a": 3.937, "b": 14.542, "c": 10.392}, "sites": [["Rb", "4c", 0, 0.2614, 0.25], ["Lu", "4a", 0, 0, 0], ["Mn", "4c", 0, 0.5409, 0.25], ["S", "4c", 0, 0.9462, 0.25], ["S", "8f", 0, 0.3796, 0.5545]], "relaxed_in": "r²SCAN+rVV10", "starting_structure": "a calculated one from the Open Quantum Materials Database"}, "values": {"electron_mass_mₑ": 2.9, "electron_masses_by_direction_mₑ": {"along c": 1.9, "along a": 2.3, "along b": 20}, "electron_density_of_states_mass_mₑ": 4.5, "effective_density_of_conduction_states_at_300_K_per_cm3": 2.4e+20, "distance_to_the_next_conduction_band_of_its_spin_eV": 0.04, "hole_mass_mₑ": 3.9, "hole_masses_by_direction_mₑ": {"along b": 2.3, "along c": 4.6, "along a": 8.1}, "hole_density_of_states_mass_mₑ": 7.2, "effective_density_of_valence_states_at_300_K_per_cm3": 4.8e+20, "distance_to_the_next_valence_band_of_its_spin_eV": 0.0}, "ground_state": {"method": "r²SCAN+rVV10", "program": "dft", "energy_above_hull_meV_per_atom": 4, "magnetic_order": "antiferromagnetic"}, "notes_on_the_results": {"notes": ["The magnetic cell is twice as large as the crystal's primitive cell. That folds the bands, so the next band can be the same one, brought from another wavevector."]}, "run_times": {"this_property": ["r²SCAN+rVV10 single point with band energies, 9 runs (24 atoms, 72 k-points, spin-polarised): from 33 s (bands at 39 k-points) to 3.2 min (bands at 255 k-points) on 16 vCPUs (Intel Xeon), summing to 19 min.", "BoltzTraP2, band interpolation and Boltzmann transport (24 atoms, 20 bands, 766 irreducible k-points): 22 s on 4 vCPUs (AMD EPYC).", "Together these used 5.0 vCPU-hours."]}}